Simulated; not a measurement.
{"formula": "Sr3MoN4", "space_group": "Pbca", "property": "elastic stiffness", "method": {"name": "r²SCAN, from the stresses under strains of about 1% with the atoms relaxed, at 0 K", "program": "dft", "known_error": "In our tests of r²SCAN on semiconductors and insulators without moments, the bulk modulus was typically 6% from the measured one (167 crystals), and the shear modulus 4%, mostly too high (57)."}, "notes": ["The constants are the independent ones, in Voigt's notation, with x along a and y in the plane of a and b.", "The first three moduli are a polycrystal's, as Hill's means of Reuss's and Voigt's bounds, and they give the sound speeds and the Debye temperature. The hydrostatic bulk modulus is a single crystal's, in the limit of zero pressure. The minimum conductivity is Cahill's estimate of what vibrations alone would carry in the same solid fully disordered, at high temperature, and isn't the crystal's.", "An elastically stable crystal can still have unstable vibrations.", "The remaining notes are on the crystal's structure and ground state.", "The gap in r²SCAN is typically 20 to 30% too narrow, by our tests."], "values": {"bulk_modulus_GPa": 67.8, "shear_modulus_GPa": 32.1, "young_modulus_GPa": 83.3, "poisson_ratio": 0.3, "elastically_stable": true, "elastic_constants_GPa": {"C11": 132, "C12": 32.2, "C13": 47.0, "C22": 101, "C23": 47.5, "C33": 132, "C44": 21.3, "C55": 38.6, "C66": 27.3}, "density_g_per_cm3": 4.67, "hydrostatic_bulk_modulus_GPa": 66.9, "bulk_modulus_bounds_GPa": [66.9, 68.7], "shear_modulus_bounds_GPa": [31.0, 33.3], "universal_anisotropy_index": 0.41, "bulk_over_shear_modulus": 2.11, "young_moduli_along_x_y_z_GPa": [112, 81.6, 102], "linear_compressibilities_along_x_y_z_per_TPa": [4.7, 6.81, 3.44], "longitudinal_sound_speed_km_per_s": 4.87, "transverse_sound_speed_km_per_s": 2.63, "mean_sound_speed_km_per_s": 2.93, "debye_temperature_K": 330, "minimum_lattice_thermal_conductivity_W_per_m_K": 0.81}, "structure": {"cell": {"a": 9.725, "b": 11.564, "c": 10.504}, "sites": [["Sr", "8c", 0.0271, 0.1032, 0.1254], ["Sr", "8c", 0.1337, 0.6449, 0.027], ["Sr", "8c", 0.1936, 0.116, 0.7119], ["Mo", "8c", 0.1905, 0.1123, 0.3996], ["N", "8c", 0.0583, 0.0074, 0.3422], ["N", "8c", 0.1115, 0.2237, 0.5033], ["N", "8c", 0.1877, 0.531, 0.5042], ["N", "8c", 0.2149, 0.6783, 0.2633]], "relaxed_in": "r²SCAN", "starting_structure": "a measured one from the Crystallography Open Database"}, "ground_state": {"method": "r²SCAN", "program": "dft", "energy_above_hull_meV_per_atom": 0, "magnetic_order": "none"}, "run_times": {"this_property": ["r²SCAN relaxation in a fixed cell for the elastic constants, 5 runs (64 atoms, 3×3×3 k-mesh): from 44 s (4 steps) to 88 s (5 steps) on 16 vCPUs (AMD EPYC), summing to 5.0 min.", "r²SCAN relaxation in a fixed cell for the elastic constants, 2 runs (64 atoms, 3×3×3 k-mesh): 5 s (5 steps) and 6 s (6 steps) on one H100 GPU.", "Together these used 79 vCPU-minutes and 11 s of an H100."]}}